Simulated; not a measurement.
{"formula": "Zn7Al5", "space_group": "C2/m", "property": "orbital make-up of the electronic states", "method": {"name": "r²SCAN, with Löwdin's projections of the states", "program": "our DFT code", "known_error": "In our tests on 61 crystals, our DFT code and VASP agreed within 0.05 eV on a centre and 1 point on a share nine times in ten, but another choice of orbitals often changes a share by 10 to 60% of itself, and typically moves a centre by 0.1 eV, or by 0.3 for an early metal's d and 0.7 for a metal's p."}, "notes": ["Our DFT code projects the states on free atoms' orbitals, made orthogonal by Löwdin's method, and our own script averages over energy, so counts and shares are approximate.", "A shell's centre is the mean energy of the middle 80% of its filled states, over all its element's atoms, and its marks are the means around their 10% and 90% points. Its count includes its share of the bonds, so a formally empty shell has one too.", "In our tests against measurement (in arXiv:1505.05245 and arXiv:2007.11150), r²SCAN put the d states of Zn and Cd 1.6 to 3.2 eV too high.", "Energies are from the Fermi level, and states are counted down to −17 eV. A shell may have gaps between its marks, so its centre is a mean and needn't be a level. Weight in a distant band can pull a mark far out, and the centre too.", "Densities of states are of both spins, and are converged to about 5%, except beside narrow peaks and in dips. Those at the Fermi level are averaged over about 0.1 eV, so beside a steep edge they take in its tail."], "caution": "Some of these results are doubtful; see the notes after them.", "structure": {"cell": {"a": 12.101, "b": 2.731, "c": 11.61, "beta": 92.73}, "sites": [["Zn", "2a", 0, 0, 0], ["Zn", "4i", 0.1825, 0, 0.5851], ["Zn", "4i", 0.3607, 0, 0.8553], ["Zn", "4i", 0.4459, 0, 0.2696], ["Al", "2d", 0, 0.5, 0.5], ["Al", "4i", 0.1354, 0, 0.3438], ["Al", "4i", 0.3196, 0, 0.084]], "relaxed_in": "r²SCAN", "starting_structure": "a calculated one from the Alexandria database"}, "values": {"filled_shells": {"Zn 3d": {"electrons_per_atom": 10.0, "centre_eV": -7.91, "lower_mark_eV": -8.4, "upper_mark_eV": -7.4}, "Al 3p": {"electrons_per_atom": 2.7, "centre_eV": -4.32, "lower_mark_eV": -8.7, "upper_mark_eV": -0.9}}, "states_at_the_fermi_level_per_eV_per_atom": 0.31, "mean_states_per_eV_per_atom_in_ranges_from_the_fermi_level": {"−1.5 to 0 eV": 0.3, "−0.3 to 0 eV": 0.29, "0 to 0.3 eV": 0.32, "0 to 1.5 eV": 0.35}, "shares_at_the_fermi_level_percent": {"Al 3p": 37, "Zn 3d": 2, "the rest": 61}, "states_at_the_fermi_level_per_eV_per_atom_of_its_element": {"Zn 3d": 0.011, "Al 3p": 0.27}}, "ground_state": {"method": "r²SCAN", "program": "our DFT code", "energy_above_hull_meV_per_atom": 101, "magnetic_order": "none"}, "notes_on_the_results": {"notes": ["Within 1.5 eV of the Fermi level the density of states, per eV and atom and averaged over about 0.1 eV, is highest (0.39) at +0.95 eV. Within 1.5 eV of the Fermi level it is lowest (0.29) at −0.20 eV.", "The rest of the states lies in shells that aren't named, such as most elements' outer s, or in no orbital, as between the atoms. At the Fermi level it is so large that the named shells are a poor description. Most metals' empty p shells aren't projected on, so their neighbours' counts and shares take in part of that weight."]}, "run_times": {"this_property": ["Our DFT code, r²SCAN single point with density of states (12 atoms, 507 k-points, 3,750-point k-mesh for the density of states): 58 s on 16 vCPUs (AMD EPYC)."]}}